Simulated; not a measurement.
{"formula": "Ca3Pt4Ge4", "space_group": "Immm", "property": "optical response and colour of a metal", "method": {"name": "r²SCAN", "program": "dft", "known_error": "In our tests on 21 metals, its reflectance near 633 nm missed the measured one by 4 percentage points in the median, but by 19 to 28 in copper, TiN and AuAl₂, and in an earlier test by 38 in VN."}, "notes": ["The spectrum is that of independent particles, without local fields or spin–orbit coupling. The free electrons' damping isn't calculated, but taken as 0.1 eV. The transitions between bands are smeared by 0.1 eV, and their lifetimes, which would smooth peaks and dips, are left out.", "A reflectance is a flat surface's at normal incidence, and the colour is that of its mirror reflection in daylight. They and ε are means over polarisations. The film is free-standing and has that mean ε, and the sunlight is AM1.5G. The sphere is far smaller than the wavelength, and a value for a range is a mean over photon energy. The dip is the lowest clear local minimum from 390 to 750 nm, and its place is only rough.", "The lowest plasmon is taken as the first energy at which ε₁ rises through zero with an ε₂ under 2, or under 5 if that zero is sharp. The strongest peak of energy loss can lie far higher. Over 8 eV ε₁ often grazes zero, so the plasmon can be many eV wide, and another zero could have counted. Its energy hasn't been tested against measurement."], "caution": "The crystal's structure or ground state is in some doubt; see the notes after the results.", "values": {"unscreened_plasma_energy_of_free_electrons_eV": 3.46, "least_unscreened_plasma_energy_over_polarisations_eV": 3.06, "polarisation_of_plasmon_and_onset": "along a", "lowest_plasmon_eV": 14.71, "interband_onset_eV": null, "reflectance_percent": {"450 nm": 42, "550 nm": 46, "633 nm": 47, "650 nm": 48}, "permittivity_at_633_nm": {"ε1": 2.5, "ε2": 15}, "dip_in_reflectance": {"wavelength_nm": 410, "reflectance_percent": 40}, "interband_ε2": {"0.5 eV": 40, "0.75 eV": 30, "1 eV": 18, "1.25 eV": 15, "1.5 eV": 14, "2 eV": 15, "3 eV": 11, "5 eV": 6.4}, "colour_CIELAB": {"L*": 74, "a*": -1, "b*": 4, "C*": 4}, "sunlight_absorbed_by_an_opaque_piece_percent": 50, "daylight_through_a_10_nm_film_percent": 30, "width_of_hyperbolic_range_eV": 0.0, "absorption_of_a_small_sphere_in_water_um2_per_um3": {"400 to 700 nm": 16, "700 to 1350 nm": 7.4}, "mean_interband_ε2_from_800_to_2500_nm": 22}, "structure": {"cell": {"a": 4.217, "b": 7.145, "c": 13.724}, "sites": [["Ca", "2a", 0, 0, 0], ["Ca", "4j", 0.5, 0, 0.3739], ["Pt", "8l", 0, 0.3022, 0.3297], ["Ge", "4h", 0, 0.1773, 0.5], ["Ge", "4i", 0, 0, 0.2252]], "relaxed_in": "r²SCAN", "starting_structure": "a calculated one from the Alexandria database"}, "ground_state": {"method": "r²SCAN", "program": "dft", "energy_above_hull_meV_per_atom": 79, "magnetic_order": "none"}, "notes_on_the_results": {"notes": ["The free electrons' plasma energy is 3.46 eV (4.1 along a, 3.1 along b and 3.1 along c). The plasmon is given for light polarised along a, where the crystal conducts best. That polarisation's ε₁ first rises through zero at 1.18 eV, but with an ε₂ of 13 that is too damped to count as a plasmon. The lowest zero that is sharp, or has little loss, is the plasmon at 14.71 eV.", "Up to 8 eV, the mean ε₂ of the transitions between bands has a local peak of 19 at 1.7 eV. For light polarised along a, the ε₂ of the transitions between bands is already over 1 at 0.3 eV, the lowest energy that is looked at, so no onset is given. A clear window, in which it stays under 1 just above the plasmon, is looked for only where the plasmon lies under 5 eV.", "At 633 nm, by axis, ε is 2.1 + 15i along a, 8.0 + 12i along b and −2.6 + 19i along c. Depending on the polarisation, it reflects 46% along a, 40% along b and 55% along c, a contrast of 16 points by the unrounded values.", "The absorption of a small sphere of it in water has no strong, clear peak between 0.5 and 5 eV, but rises to 67 μm² per μm³ by 5 eV. The sphere's plasmon needs ε₁ near −3.5 and a small ε₂.", "From 3.76 eV to 5.92 eV, ε₁ is negative for one polarisation and positive for another, and that is the widest of several such stretches. But to count as hyperbolic it has to be larger in size than ε₂ in both, and no such range is 0.05 eV wide. Within that stretch it comes nearest at 4.32 eV, where ε is 0.24 + 7.3i along a, −4.8 + 7.2i along b and 1.7 + 8.9i along c.", "The remaining notes are on the crystal's structure and ground state.", "Another structure of this formula, one from Alexandria in space group Immm too but with its atoms arranged differently, lies 64 meV per atom below the crystal."]}, "run_times": {"this_property": ["r²SCAN single point with independent-particle optics (11 atoms, 288 k-points, 144-point k-mesh for the optics, 177 bands, k·p interpolation between the k-points): 2.5 min on 4 vCPUs (Intel Xeon)."]}}